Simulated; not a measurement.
{"formula": "KCuMn2Br8", "space_group": "P-3", "property": "Bader charges", "method": {"name": "r²SCAN+U+rVV10 (U = 1.7 eV on Mn), with Bader's analysis of the density", "program": "our DFT code", "known_error": "In our tests on over 100 crystals, our DFT code's and VASP's mean charges of an element differed by 0.01 e in the median, and by about 0.3 e at most, in perchlorates, where our DFT code's match a calculation with all the electrons."}, "notes": ["Sites are numbered by element in the order of the structure's list, and are given only where an element's atoms differ by 0.05 e or more.", "A Bader charge is not an oxidation state: in a salt it's usually smaller, and in an alloy it also counts how the atoms share the space.", "Our own script averages the atoms' charges, and gives any maximum of the density on a bond between two like atoms of a non-metal or metalloid to those atoms.", "Electrons between the atoms, as in an electride, count as an atom's unless the density has a maximum there.", "The remaining notes are on the crystal's structure and ground state.", "r²SCAN binds monovalent Cu in halides too weakly against divalent Cu and the metal, by 0.3 to 0.5 eV for each Cu atom in our tests against measurement. So it makes the real CuCl, CuBr and CuI unstable, and halides with less Cu too stable.", "r²SCAN+U+rVV10 can choose the wrong magnetic order, or give one to a crystal that really has none."], "caution": "The crystal's structure or ground state is in some doubt; see the notes after the results.", "structure": {"cell": {"a": 6.611, "c": 8.999}, "sites": [["K", "1a", 0, 0, 0], ["Cu", "1b", 0, 0, 0.5], ["Mn", "2d", "1/3", "2/3", 0.2699], ["Br", "2d", "1/3", "2/3", -0.0012], ["Br", "6g", -0.0288, 0.2924, 0.3343]], "relaxed_in": "r²SCAN+U+rVV10 (U = 1.7 eV on Mn)", "starting_structure": "a calculated one from the Alexandria database"}, "values": {"mean_charges_e": {"K": 0.89, "Cu": 0.89, "Mn": 1.32, "Br": -0.55}, "charges_of_unlike_sites_e": {"Br1": -0.63, "Br2": -0.53}, "mean_basin_volumes_Å3": {"K": 23.9, "Cu": 10.9, "Mn": 14.4, "Br": 34.6}}, "ground_state": {"method": "r²SCAN+U+rVV10", "program": "our DFT code", "energy_above_hull_meV_per_atom": 100, "magnetic_order": "ferrimagnetic"}, "notes_on_the_results": {"notes": ["The remaining notes are on the crystal's structure and ground state.", "The Mn ions lie on a symmetry axis and, by a rough count from the net moment, may have their d level partly filled, and no run started from a Jahn–Teller distortion that alternates from ion to ion. So r²SCAN+U+rVV10 could have missed a gap that needs such a distortion, or an order of the orbitals or charges.", "The crystal comes out as a metal with its U, which suits insulators: a U favours moments, and an order of charges or orbitals that would open a gap can be missed."]}, "run_times": {"this_property": ["Our DFT code, r²SCAN+U+rVV10 single point with Bader charges (12 atoms, 288 k-points, spin-polarised): 73 s on 16 vCPUs (Intel Xeon)."]}}